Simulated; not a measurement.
{"formula": "Li2S2", "space_group": "P4_2/mnm", "property": "relaxed structure and formation energy", "method": {"name": "r²SCAN", "program": "dft", "known_error": "On compounds other than oxides and halides in our tests, it missed measured formation enthalpies by 0.06 eV per atom and volumes by 1.6% on average. Its competing phases and elements may have used any of our builds. Put on one zero, their energies agreed within 0.13 meV per atom in nine of ten, but about one magnetic run in fifty ended in another state."}, "notes": ["A learned potential took the relaxation's first steps, and DFT finished it. No distortion of lower symmetry was looked for, except any that an order of spins or orbitals brings, so the crystal may be unstable against one.", "The hull is built from a list of measured and predicted phases of these elements, in the same method. Most of those were relaxed by a learned potential and then loosely by DFT, which in a few left the potential's cell as it was.", "The formation energy is relative to bcc Li and orthorhombic S₈.", "The gap in r²SCAN is typically 20 to 30% too narrow, by our tests."], "structure": {"cell": {"a": 5.055, "c": 6.059}, "sites": [["Li", "4d", 0, 0.5, 0.25], ["S", "4f", 0.1477, 0.1477, 0]], "relaxed_in": "r²SCAN", "before_relaxation": {"source": "a calculated one from the Open Quantum Materials Database", "space_group": "P4_2/mnm", "cell": {"a": 5.03, "c": 6.048}, "sites": [["Li", "4d", 0, 0.5, 0.25], ["S", "4f", 0.1484, 0.1484, 0]]}}, "values": {"formation_energy_eV_per_atom": -1.083, "energy_above_hull_meV_per_atom": 50, "cohesive_energy_eV_per_atom": 3.35, "band_gap_eV": 2.03, "gap_is_direct": false, "least_direct_gap_eV": 2.57, "density_g_per_cm3": 1.67, "volume_Å3_per_atom": 19.35, "magnetic_order": "none", "dimensions_of_bonding": 3, "is_polar": false, "nearest_neighbours_Å": {"S–S": 2.11, "Li–S": 2.45}, "neighbours": {"Li": "4 S at 2.45 Å [LiS₄ tetrahedron, angles 104 to 112°]", "S": "1 S at 2.11 Å and 4 Li at 2.45 Å"}, "shortest_distances_of_other_pairs_Å": {"Li–Li": 3.03}, "lowest_mixture_of_other_formulas": [{"formula": "Li2S", "space_group": "Fm-3m", "share_of_atoms": 0.75, "formation_energy_eV_per_atom": -1.511, "structure_is_from": "the Materials Project"}, {"formula": "S", "share_of_atoms": 0.25}], "energy_above_that_mixture_meV_per_atom": 50}, "notes_on_the_results": {"notes": ["Through its 4 S, Li shares edges with 2 Li, and corners with 8 Li (Li–S–Li 93 to 145°).", "Another structure of this formula, one built by analogy with a form of NaS, in space group P6_3/mmc, lies 14 meV per atom above the crystal.", "The relaxed crystal is itself among the listed phases, one from OQMD.", "No moments survive from a start with parallel spins.", "The band gap is indirect, from A to a point near k = (0.25, 0.25, 0). The least direct gap lies at a point near k = (0.25, 0.25, 0). Here k is in the reciprocal axes of the conventional cell."]}, "run_times": {"relaxation_and_ground_state": ["The learned potential PET-MAD, first guess at the structure, which DFT may not use (8 atoms): 15 s on 4 vCPUs (Intel Xeon).", "r²SCAN single point, 2 runs (8 atoms): 3 s (64 k-points, spin-polarised) and 4 s (256 k-points) on 4 vCPUs.", "r²SCAN relaxation (8 atoms, 64 k-points, 5 steps): 4 s on 4 vCPUs (Intel Xeon 6975P-C).", "r²SCAN single point with band energies, 2 runs (8 atoms, 64 k-points): 6 s (bands at 17 k-points) and 8 s (bands at 58 k-points) on 4 vCPUs (Intel Xeon Platinum 8259CL).", "Together these used 2.7 vCPU-minutes."]}}